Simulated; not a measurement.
{"property": "adsorption energy", "adsorbate": "SiMe3(OMe)", "adsorbate_name": "methoxytrimethylsilane", "adsorbate_formula": "C4H12OSi", "surface": "Ir(111), with a quarter layer of O in fcc hollows (2×2)", "series": ["Adsorption of trimethylsilyl compounds, Me3SiX, on Ir(111), with a quarter layer of O in fcc hollows (2×2), changing the group X", "Adsorption of SiMe3(OMe) on metals with adsorbed O, changing the metal, with its usual cover of O"], "definition": "The energy of the slab with one adsorbate, less those of the relaxed clean slab and the free adsorbate, so that a negative one means binding. It has no zero-point, thermal or spin–orbit term.", "method": "Plane-wave PAW DFT, with a dipole correction and Gaussian smearing of 0.2 eV, extrapolated to none. r²SCAN+rVV10 relaxed the slabs at a cutoff of 570 eV with a shifted 2×2 mesh, and their energies are single points with a shifted 3×3 mesh. rev-vdW-DF2 and vdW-DF2 each relaxed the lowest structure and its references again, with no search of its own (so a looser form may be lower in it) and with the slab scaled to its own lattice, at 510 eV (570 for vdW-DF2). The free adsorbate is in a box, at Γ with 0.01 eV of smearing, relaxed from a conformer that the learned potential OrbMol chose. The DFT code's cutoffs are the middle of a smooth edge, and its single points have its search for lower electronic states. The slab's runs have no spin.", "slab": "The slab was cut from the bulk crystal, with 4 atomic layers. The lowest 2 are held at the bulk's places. Its cell has 64 Ir and 4 O, and one adsorbate on one side, which is 0.98 per nm².", "search": "The learned potential PET-MAD with D3 and another learned potential proposed poses from 240 starts and 48 further moves. DFT took a few steps in 10 trials, and went on to relax 4. The search was for the whole molecule, and didn't look for its reactions, whose products may lie much lower. Starts were put in contact, so a barrier may lie between the gas and a structure here.", "known_errors": "This sort of face wasn't checked against measurements. On others r²SCAN+rVV10 mostly bound small adsorbates too strongly, with mean errors of 23% for atoms, radicals and CO on bare metals, 31% for other molecules there and 41% on bare conducting compounds. Against the RPA on its own structures, on Cu, Ru, Mo and TiN, r²SCAN+rVV10 bound molecules more strongly by 0.42 eV on average (44%, in 38 cases), and atoms and radicals by 0.45 eV (12%, in 17). rev-vdW-DF2 did so by 21% and 13%. In 70 random cases, two searches that were at least as thorough as this one differed by over 0.05 eV in five (by up to 1.2 eV, or about 50%), and in a sixth only one of them found a minimum with the molecule whole. So a lower structure is missed in a few per cent or more. In 25 cases, 1.3 to 2 times the area moved the energy by 0.02 eV on average (1%), and 0.19 at most. On ten metallic faces two more held layers moved CO's and O's energies by 0.06 eV on average (2%), and by 0.13 at most. ", "adsorption_energy_eV": {"r²SCAN+rVV10": -0.91, "rev-vdW-DF2": -0.66, "vdW-DF2": -0.27}, "agreement": "The 3 functionals agree on the sign. They span 0.64 eV, or 70% of r²SCAN+rVV10's value.", "in_r²SCAN+rVV10": {"geometry": {"about": "A bond here is a distance within 0.4 Å of the sum of two covalent radii, or 0.3 Å with H.", "binding": "Its O is bonded to 1 Ir of the surface. Within the slab 2 Ir–O bonds opened and 2 Ir–O bonds formed.", "bonds_to_the_surface": {"adsorbate O (which had bonds to 1 C and 1 Si) to surface Ir (which had 1 O among its neighbours)": {"ang": [2.46], "bond_index_ICOBI": [0.14]}}, "height_of_its_lowest_O_over_the_outermost_O_ang": 1.16, "its_most_changed_bonds_free_and_adsorbed_ang": {"Si–O": [[1.653, 1.703]], "C–O": [[1.413, 1.433]], "C–H": [[1.092, 1.109], [1.09, 1.102], [1.092, 1.098], [1.096, 1.091]]}, "angles_free_and_adsorbed_deg": {"at its bonded O": [[122.8], [115.5]]}, "largest_move_in_the_slab_but_for_H_ang": {"O": 2.63}, "shortest_distance_to_its_periodic_images_ang": 5.55}, "parts_of_the_energy_eV": {"straining_the_slab": 0.19, "straining_the_adsorbate": 0.12, "between_its_periodic_images_without_the_slab": 0.0, "joining_the_two_in_those_shapes": -1.22}, "rVV10's_term_within_the_whole_eV": -0.68, "bader_charges_e": {"net_on_the_adsorbate's_atoms": 0.1, "at_its_closest_bonds_before_and_after": {"adsorbate O (which had bonds to 1 C and 1 Si)": [-1.42, -1.35], "surface Ir (which had 1 O among its neighbours)": [0.23, 0.11]}}, "dipole_of_the_free_adsorbate_debye": 0.98, "work_function_clean_and_covered_eV": [5.76, 4.52], "d_band_centre_of_the_clean_site_from_the_fermi_level_eV": {"Ir": -2.52}, "other_relaxed_structures": [{"binding": "Its O is near enough to the surface's Ir for a long or partial bond.", "closest_bonds": ["adsorbate O (which had bonds to 1 C and 1 Si) to surface Ir, 2.47 Å"], "energy_from_the_same_zero_eV": -0.83}, {"binding": "Its H is near enough to the surface's Ir for a long or partial bond.", "closest_bonds": ["adsorbate H (which had bonds to 1 C) to surface Ir, 2.13 Å"], "energy_from_the_same_zero_eV": -0.83}], "structure": {"about": "In Å, from the slab's nearest atom, with z along the outward normal.", "cell_ang": [[10.844, 0.0, 0.0], [-5.422, 9.391, 0.0], [0.0, 0.0, 29.0]], "adsorbate": ["Si 0.38 -1.76 3.56", "C -1.25 -2.64 3.48", "H -1.91 -2.30 4.29", "H -1.15 -3.73 3.56", "H -1.78 -2.44 2.54", "C 1.10 -1.89 5.28", "H 2.12 -1.51 5.32", "H 0.50 -1.28 5.96", "H 1.10 -2.91 5.67", "C 0.24 0.03 3.11", "H -0.32 0.57 3.88", "H -0.35 0.18 2.18", "H 1.21 0.52 2.99", "C 2.07 -3.72 2.95", "O 1.48 -2.50 2.49", "H 2.58 -3.55 3.90", "H 2.83 -4.03 2.22", "H 1.33 -4.51 3.05"], "nearest_atoms_of_the_slab": ["Ir 0.00 0.00 0.00", "Ir 2.68 -4.65 -0.02", "O 2.64 1.57 1.30", "Ir 1.36 -2.33 0.04", "Ir -1.38 -2.28 -0.02", "O -1.33 -5.37 1.37", "O -2.68 1.59 1.33", "O 5.41 -3.11 1.30", "Ir 4.04 -2.28 0.05", "Ir -2.73 -0.02 0.06", "Ir -1.32 2.41 0.06", "Ir 0.02 -4.65 0.02", "Ir 2.72 -0.02 0.04", "Ir -4.03 -2.29 0.05", "Ir 5.42 -4.72 0.06", "Ir -2.69 -4.65 0.05", "Ir 1.27 2.40 0.06"]}}, "as_the_other_functionals_relaxed_it": {"rev-vdW-DF2": {"lattice_longer_by_percent": 0.6, "binding": "Its O is near enough to the surface's Ir for a long or partial bond. Within the slab 2 Ir–O bonds opened and 2 Ir–O bonds formed.", "distance_from_its_O_to_Ir_ang": 2.59}, "vdW-DF2": {"lattice_longer_by_percent": 4.0, "binding": "No atom of it is within bonding distance of the surface, and it has no ordinary hydrogen bond. Within the slab 2 Ir–O bonds opened and 2 Ir–O bonds formed.", "distance_from_its_H_to_Ir_ang": 2.58}}, "orbital_levels_from_the_vacuum_eV": {"about": "An empty level within 1.2 eV of the vacuum is left out.", "r²SCAN+rVV10": {"free_adsorbate": {"highest_filled": -6.44}}}, "runs_below": "They are those on the slab with its adsorbate, and any that ran out of memory. The references' had like inputs, and are left out with their warnings. The first steps were stopped after six on purpose, which the DFT code can call a failure.", "run_times": ["relaxations with a learned potential, and not DFT (86 atoms): 39 s on one shared H100.", "search for poses with the learned potential PET-MAD-S 1.6.0 and D3 (86 atoms): 1,642 s on 16 vCPUs (AMD EPYC).", "r²SCAN+rVV10 first steps from several poses in the DFT code, 3 runs (86 atoms): 432 to 1,858 s each on 8 vCPUs (AMD EPYC, Intel Xeon).", "r²SCAN+rVV10 relaxation, 4 runs (86 atoms): 220 to 1,188 s each on 8 vCPUs (AMD EPYC, Intel Xeon).", "r²SCAN+rVV10 single point, 3 runs (86 atoms): 416 to 1,265 s each on 8 vCPUs (AMD EPYC, Intel Xeon).", "rev-vdW-DF2 relaxation (86 atoms): 409 s on 8 vCPUs (AMD EPYC).", "rev-vdW-DF2 single point (86 atoms): 178 s on 8 vCPUs (Intel Xeon).", "vdW-DF2 relaxation (86 atoms): 824 s on 8 vCPUs (Intel Xeon).", "vdW-DF2 single point (86 atoms): 91 s on 16 vCPUs (AMD EPYC)."]}